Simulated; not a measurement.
{"formula": "Y6GeSi2Se3", "space_group": "C2/m", "property": "relaxed structure and formation energy", "method": {"name": "r²SCAN", "program": "dft", "known_error": "On compounds other than oxides and halides in our tests, it missed measured formation enthalpies by 0.06 eV per atom and volumes by 1.6% on average. Its competing phases and elements may have used any of our builds. Put on one zero, their energies agreed within 0.13 meV per atom in nine of ten, but about one magnetic run in fifty ended in another state."}, "notes": ["A learned potential took the relaxation's first steps, and DFT finished it. No distortion of lower symmetry was looked for, except any that an order of spins or orbitals brings, so the crystal may be unstable against one.", "The hull is built from a list of measured and predicted phases of these elements, in the same method. Most of those were relaxed by a learned potential and then loosely by DFT, which in a few left the potential's cell as it was.", "In our tests the cohesive energies of 22 transition metals missed by 0.4 eV per atom on average, and a compound carries its elements' errors in proportion.", "The states at the Fermi level are averaged over about 0.1 eV.", "A label such as Y1 counts that element's sites, in the structure's order.", "Our list of phases has no other structure of this formula, so none was compared."], "structure": {"cell": {"a": 18.075, "b": 4.115, "c": 8.303, "beta": 103.94}, "sites": [["Y", "4i", 0.1637, 0, 0.0922], ["Y", "4i", 0.1702, 0, 0.5751], ["Y", "4i", 0.4964, 0, 0.7575], ["Ge", "2a", 0, 0, 0], ["Si", "4i", 0.3333, 0, 0.6665], ["Se", "2c", 0, 0, 0.5], ["Se", "4i", 0.3334, 0, 0.1666]], "relaxed_in": "r²SCAN", "before_relaxation": {"source": "a calculated one from the Alexandria database", "space_group": "C2/m", "cell": {"a": 18.071, "b": 4.122, "c": 8.3, "beta": 104.13}, "sites": [["Y", "4i", 0.1644, 0, 0.0924], ["Y", "4i", 0.17, 0, 0.5751], ["Y", "4i", 0.4967, 0, 0.7562], ["Ge", "2a", 0, 0, 0], ["Si", "4i", 0.3333, 0, 0.6666], ["Se", "2c", 0, 0, 0.5], ["Se", "4i", 0.3335, 0, 0.1668]]}}, "values": {"formation_energy_eV_per_atom": -1.55, "energy_above_hull_meV_per_atom": 24, "cohesive_energy_eV_per_atom": 5.34, "band_gap_eV": 0.0, "states_at_fermi_level_per_eV_per_atom": 0.14, "unenhanced_sommerfeld_coefficient_mJ_per_K2_per_mol_of_atoms": 0.34, "density_g_per_cm3": 4.98, "volume_Å3_per_atom": 24.98, "magnetic_order": "none", "dimensions_of_bonding": 3, "is_polar": false, "nearest_neighbours_Å": {"Y–Si": 2.86, "Y–Ge": 2.87, "Y–Se": 2.98}, "neighbours": {"Y1": "2 Si at 2.86 Å, 1 Ge at 2.87 Å and 3 Se at 2.98 Å", "Y2": "3 Si at 2.86 Å and 3 Se (2 at 2.98 and 1 at 2.99 Å)", "Y3": "1 Si at 2.86 Å, 2 Ge at 2.87 Å and 3 Se (2 at 2.98 and 1 at 2.99 Å)", "Ge": "6 Y at 2.87 Å [octahedron]", "Si": "6 Y at 2.86 Å [octahedron]", "Se1 and Se2": "6 Y at 2.98 to 2.99 Å [SeY₆ octahedron]"}, "shortest_distances_of_other_pairs_Å": {"Y–Y": 3.98}, "lowest_mixture_of_other_formulas": [{"formula": "Y3SiSe2", "space_group": "Immm", "share_of_atoms": 0.5, "formation_energy_eV_per_atom": -1.754, "structure_is_by_analogy": true}, {"formula": "Y2GeSe", "space_group": "I4_1/amd", "share_of_atoms": 0.333, "formation_energy_eV_per_atom": -1.643, "structure_is_by_analogy": true}, {"formula": "YSi", "space_group": "Cmcm", "share_of_atoms": 0.167, "formation_energy_eV_per_atom": -0.9, "structure_is_from": "the Materials Project"}], "energy_above_that_mixture_meV_per_atom": 24}, "notes_on_the_results": {"notes": ["Through its 3 Se, each Y shares edges with 3 Y, and corners with 9 Y (Y–Se–Y 87 to 180°). That count leaves out Ge and Si.", "The formation energy is relative to hcp Y (ferromagnetic in r²SCAN, unlike the real metal; the moments lower that metal by about 40 meV per Y atom), diamond Ge, diamond Si and trigonal Se.", "No lower state came from starting with parallel spins."]}, "run_times": {"relaxation_and_ground_state": ["The learned potential PET-MAD, first guess at the structure, which DFT may not use (12 atoms): 15 s on 4 vCPUs (AMD EPYC).", "r²SCAN single point, 2 runs (12 atoms): 24 s (36 k-points, spin-polarised) and 24 s (135 k-points, light settings) on 4 vCPUs (Intel Xeon).", "r²SCAN single point, 3 runs (12 atoms): from 5 s to 12 s (both of those: 135 k-points, spin-polarised, light settings) on 16 vCPUs, summing to 25 s.", "r²SCAN relaxation (12 atoms, 135 k-points, 5 steps): 15 s on 16 vCPUs (Intel Xeon).", "r²SCAN single point with band energies (12 atoms, 160 k-points, bands at 225 k-points): 20 s on 16 vCPUs (Intel Xeon).", "Together these used 20 vCPU-minutes."]}}